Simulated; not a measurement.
{"material": "amorphous Zn₆₄Sn₃₁In₅ oxide", "nominal_atomic_percent": {"In": 2.14, "O": 57.17, "Sn": 13.28, "Zn": 27.41}, "how_its_cells_were_made": "The learned potential PET-MAD-S 1.6 cooled 6 melts of about 98 atoms (starting temperature 3200 to 3800 K) at 71 to 83 K/ps, with its pressure corrected to DFT's, to 45% of their starting temperature, and then to 300 K in a few ps. VASP, in r²SCAN+rVV10 without spin, then relaxed each glass's atoms and volume at 0 K. Springs kept the hot anions from pairing. So fast a quench leaves more disorder than a real glass has, and the composition may really crystallise or unmix.", "cells": 6, "density": {"method": "The volume that VASP's r²SCAN+rVV10 gave after the learned potential's quench.", "known_error": "It was 4% from the measured density (root mean square) in 45 oxide glasses and dense films.", "g_per_cm3": 6.1}, "thermal_conductivity": {"method": "Calculated by the harmonic theory of Allen and Feldman, in r²SCAN+rVV10 without spin, by our plane-wave PAW DFT code. That relaxed each cell's atoms again at its volume, to 0.003 eV/Å, and found its force constants by perturbation theory, at 500 eV and Γ. They were interpolated to 4×4×4 wavevectors, with the long-ranged forces of the Born charges. A mode's diffusivity sums its couplings to the others by the heat flux, and we gave that sum's delta function a Gaussian's standard deviation of 0.95 to 0.99 meV, which is four spacings of the lower half of the modes. The modes have Bose–Einstein statistics, and the structure is frozen at every temperature. Anharmonicity, the long free paths of sound waves, any electrons' heat and a film's interfaces are left out.", "known_error": "It usually reads low, and it failed its check on films. For about 55 bulk oxide glasses at room temperature, it gave a median 0.8 of the measured value, and 0.65 to 1.1 for eight in ten. About a quarter of those were measured as diffusivities, which we multiplied by our own heat capacities. For 19 oxide and nitride films the median was 0.8 too, but that range was 0.5 to 1.6, and it predicted the changes between one laboratory's films no better than assuming none. In–Zn and In–Ga–Zn oxides read 0.45 to 0.75, and no oxide of Hf or Zr could be checked. Other temperatures are nearly unchecked, and the cold values can be much lower still, as Si₃N₄'s was at 100 K.", "numerical_tests": "In tests on three to fourteen oxide cells each, other k-points, a higher cutoff or HSE06 moved the value at 300 K by under 2%. Twice the atoms moved Al₂O₃'s by 2%, and SiO₂'s by −1 ± 8%. VASP's force constants, with our own sum, agreed within 3% in two cells.", "at_300_k_w_per_m_k": 0.795, "its_standard_error_over_the_cells": 0.02, "by_cell_at_300_k_w_per_m_k": {"1": 0.78, "2": 0.828, "3": 0.749, "4": 0.853, "5": 0.742, "6": 0.815}, "thermal_diffusivity_at_300_k_mm2_per_s": 0.3, "by_temperature_w_per_m_k": {"100 K": 0.454, "150 K": 0.592, "200 K": 0.686, "250 K": 0.75, "300 K": 0.795, "400 K": 0.848, "500 K": 0.877, "600 K": 0.894}}, "minimum_thermal_conductivity": {"method": "Cahill and Pohl's formula, for comparison, with the speeds of sound from Voigt's averages of VASP's r²SCAN+rVV10 elastic constants. For those a learned potential proposed how the ions follow a strain.", "known_error": "For about 75 oxides and nitrides, the value at 300 K was a median 1.0 times the measured one, and 0.7 to 1.6 for eight in ten. Such cells' Young's moduli average about a fifth under the measured ones, so the speeds are probably a tenth low.", "longitudinal_and_transverse_speeds_km_per_s": [5.3, 2.62], "at_300_k_w_per_m_k": 0.97, "at_high_temperature_w_per_m_k": 1.1}, "thermodynamics": {"method": "Our harmonic sums over the same r²SCAN+rVV10 modes of our DFT code, at constant volume.", "known_error": "They weren't checked against measurements. They leave out anharmonicity, expansion, the glass transition and the configurational entropy.", "heat_capacity_j_per_g_k": {"100 K": 0.199, "150 K": 0.286, "200 K": 0.352, "250 K": 0.4, "300 K": 0.434, "400 K": 0.477, "500 K": 0.501, "600 K": 0.515}, "vibrational_entropy_at_300_k_j_per_k_and_mole_of_atoms": 22.1, "zero_point_energy_mev_per_atom": 61.6}, "vibrations": {"method": "Our sums over the same harmonic r²SCAN+rVV10 modes and Allen–Feldman diffusivities of our DFT code, with the cells pooled. A participation ratio is 1 where all atoms share a mode's energy equally.", "known_error": "They weren't checked against measurements. In four cells of various glasses, VASP's wavenumbers agreed within about 5 cm⁻¹ (root mean square). So small a cell describes the lowest band poorly, and overstates a localised mode's participation ratio.", "columns": ["per cent of the modes", "their mean diffusivity in mm²/s", "per cent of the conductivity at 300 K", "their mean participation ratio at Γ", "per cent of the infrared intensity at Γ, by the Born charges of every cell"], "by_wavenumber_per_cm": {"0 to 50": [1.7, 0.844, 6.2, 0.13, 0.2], "50 to 100": [9.6, 0.431, 17.4, 0.28, 1.3], "100 to 150": [12.8, 0.378, 19.9, 0.33, 2.1], "150 to 200": [9.9, 0.36, 14.2, 0.38, 3.4], "200 to 250": [9.2, 0.304, 10.7, 0.39, 5.6], "250 to 300": [7.8, 0.211, 6.0, 0.37, 7.3], "300 to 350": [6.1, 0.187, 4.0, 0.29, 11.2], "350 to 400": [5.4, 0.189, 3.3, 0.22, 13.1], "400 to 450": [5.9, 0.206, 3.7, 0.23, 16.6], "450 to 500": [6.4, 0.236, 4.2, 0.25, 13.0], "500 to 550": [6.4, 0.24, 3.9, 0.25, 9.8], "550 to 600": [6.3, 0.212, 3.1, 0.24, 6.6], "600 to 650": [5.4, 0.182, 2.1, 0.19, 4.8], "650 to 700": [4.2, 0.123, 1.0, 0.13, 3.1], "700 to 750": [2.2, 0.05, 0.2, 0.06, 1.5], "750 to 800": [0.5, 0.01, 0.0, 0.03, 0.3]}}, "dielectric_response": {"method": "Perturbation theory in r²SCAN+rVV10 by our DFT code, on a shifted 2×2×2 mesh, with the ions' part from the harmonic modes at Γ. One soft mode can dominate that part in a cell, so these are medians over every cell.", "known_error": "These weren't themselves checked against measurements. In 356 oxide cells both constants were a median 2% above those of a method in VASP, whose static constant erred by about 25% against measured oxides. That one was 1.6 to 1.8 times too high for five of nine films with much La or Zr, and only 0.4 to 0.6 of the four highest measured constants, those of Nb₂O₅, SrTa₂O₆, LaLuO₃ and a bismuth borate.", "electronic_dielectric_constant": 4.3, "static_dielectric_constant": 14.8, "mean_born_charges_e": {"In": 3.22, "O": -2.07, "Sn": 3.95, "Zn": 2.16}}, "run_times": ["r²SCAN+rVV10 relaxation, perturbation theory with a field and Allen–Feldman sums in our DFT code, 6 runs (98 to 101 atoms): 507 to 720 s each on 16 vCPUs (AMD EPYC)."]}